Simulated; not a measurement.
{"formula": "Sc4GaSbN", "space_group": "Cmcm", "property": "Mössbauer parameters", "of": {"nucleus": "121Sb"}, "method": {"name": "r²SCAN", "program": "dft", "known_error": "In our tests its isomer shifts missed 16 measured ones by 0.5 mm/s on average, and its quadrupole couplings missed 83 measured ones of various elements, three of them Sb's, by 10% in the median."}, "notes": ["The parameters are for atoms at rest. Velocities are for the γ ray of 37.13 keV. The coupling is eQVzz, for the ground level's tabulated quadrupole moment Q of −543 mb (Stone, IAEA, INDC(NDS)-0833, 2021).", "The hyperfine field rests on the calculated magnetic order, leaves out its orbital and dipolar parts, and isn't given as a value. At Sb in Pd₂MnSb it was 15% too large (Phys. Rev. C 13, OSTI 7362589).", "The isomer shift is against InSb, from the density at the nucleus by a straight line that is fitted to the measured shifts of 16 sites. In our tests that line put InSb itself at +0.47 mm/s, and not at zero. How well it ranks similar crystals hasn't been tested.", "Spin–orbit coupling is left out, which can move the gradients at and beside Sb. In our tests it moved some heavy elements' by next to nothing, and Bi's in Bi₂Se₃ by over half.", "The gradients are those of the magnetic state, whose order, uneven filling of the orbitals or slight distortion can give a site a gradient or an asymmetry that the structure's symmetry forbids."], "caution": "The crystal's structure or ground state is in some doubt; see the notes after the results.", "structure": {"cell": {"a": 6.09, "b": 14.66, "c": 6.098}, "sites": [["Sc", "4c", 0, 0.0871, 0.25], ["Sc", "4c", 0, 0.4046, 0.25], ["Sc", "8d", 0.25, 0.25, 0], ["Ga", "4c", 0, 0.8884, 0.25], ["Sb", "4c", 0, 0.6041, 0.25], ["N", "4c", 0, 0.2463, 0.25]], "relaxed_in": "r²SCAN", "starting_structure": "a calculated one from the Alexandria database"}, "values": {"sites": {"Sb": {"isomer_shift_mm_per_s": 1.79, "quadrupole_coupling_mm_per_s": 2.27, "Vzz_1e21_V_per_m2": -5.19, "asymmetry": 0.23, "Vzz_axis": "along b (towards a neighbouring Sc)", "contact_hyperfine_field_T": null}}}, "ground_state": {"method": "r²SCAN", "program": "dft", "energy_above_hull_meV_per_atom": 71, "magnetic_order": "ferromagnetic"}, "notes_on_the_results": {"notes": ["At Sb the calculation gives a contact hyperfine field of −8.0 T, counted as positive along the crystal's net spin moment.", "By Löwdin's projections, Sb's valence shell holds 1.56 s and 4.04 p electrons, of which the p orbital along the axis of Vzz holds 1.38 electrons, and the two across it 1.33 each on average. These counts move charge from anions to cations, so they compare only between sites with like neighbours, and to about 0.03 electron. In our tests an imbalance of under 0.2 electron followed the gradient poorly. In a few test crystals an s electron was worth about −19 mm/s of shift, and a p electron +1.", "The remaining notes are on the crystal's structure and ground state.", "DFT often gives a metal weak moments that the real one lacks, so this one's may not be real."]}, "run_times": {"this_property": ["r²SCAN single point with electric field gradients, 2 runs (14 atoms, spin-polarised): 56 s (320 k-points) and 1.7 min (864 k-points) on 16 vCPUs (Intel Xeon).", "r²SCAN single point (14 atoms, 320 k-points, spin-polarised): 51 s on 16 vCPUs (Intel Xeon).", "Together these used 55 vCPU-minutes."]}}